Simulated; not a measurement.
{"formula": "MgIrTaO6", "space_group": "P4_2nm", "property": "refractive index and optical absorption", "method": {"name": "r²SCAN by independent particles, moved to HSE06's gap, without excitons, local fields, phonons or spin–orbit coupling", "program": "dft", "known_error": "We have no test on magnets, and in our tests on 54 other crystals with direct gaps over 1.2 eV, it missed the refractive index measured below the gap by 3% on average."}, "notes": ["Spin–orbit coupling, which is left out, may change the gap and this spectrum.", "The onsets share the error of HSE06's gap. In our one test on a magnet of a 4d or 5d metal HSE06's gap was about 2 eV wider than the measured one, and in 44 magnetic insulators of 3d metals it missed by 0.7 eV on average.", "The remaining notes are on the crystal's structure and ground state.", "The magnetic orders were compared without spin–orbit coupling, which is strong on Ir, and can change which is lowest.", "r²SCAN can choose the wrong magnetic order, or give one to a crystal that really has none."], "caution": "Some of these results are doubtful; see the notes after them.", "structure": {"cell": {"a": 4.644, "c": 9.248}, "sites": [["Mg", "2a", 0, 0, 0], ["Ir", "2a", 0, 0, 0.3314], ["Ta", "2a", 0, 0, 0.6642], ["O", "4c", 0.1906, 0.1906, 0.499], ["O", "4c", 0.1993, 0.1993, 0.1725], ["O", "4c", 0.2078, 0.2078, 0.8239]], "relaxed_in": "r²SCAN", "starting_structure": "a calculated one from the Alexandria database"}, "values": {"refractive_index_at_long_wavelengths": 2.66, "electronic_permittivity": 7.08, "refractive_index_at_589_nm": 3.34, "refractive_index_at_589_nm_by_polarisation": {"across c": 3.35, "along c": 3.33}, "birefringence_at_long_wavelengths": 0.013, "birefringence_at_589_nm": 0.025, "abbe_number": null, "onset_of_direct_absorption_at_1_per_μm_eV": 1.65, "onset_above_band_gap_eV": 0.01, "onset_of_direct_absorption_at_10_per_μm_eV": 1.69, "direct_absorption_at_589_nm_per_μm": 6.6, "efficiency_of_an_ideal_solar_cell_0.5_μm_thick_by_direct_absorption_percent": 29.6}, "ground_state": {"method": "r²SCAN", "program": "dft", "energy_above_hull_meV_per_atom": 75, "magnetic_order": "antiferromagnetic"}, "notes_on_the_results": {"notes": ["Every transition is moved up by 1.22 eV, which makes the least direct gap 1.65 eV, as in HSE06. That is also its band gap.", "The transition across r²SCAN's least direct gap is forbidden or nearly so: its Kane energy 2|p|²/m is under 0.01 eV. The first transition at that point whose mean Kane energy is 1 eV or more lies 2.06 eV higher. But absorption is strong just above that gap, so the transition across the least direct gap doesn't describe the edge.", "Up to 9 eV, the mean ε₂, smoothed by 0.1 eV, has 5 peaks, of which the lowest in energy and the most prominent are 3.1 at 1.8 eV, 8.6 at 2.5 eV, 8.2 at 3.7 eV and 6.4 at 7.3 eV.", "Light of 589 nm lies above the direct gap, so the index there is the real part of a complex one, which we haven't tested and which can change fast with the wavelength. The mean index doesn't rise from 656 nm to 486, where it is 2.84 and 2.35, so it has no Abbe number.", "Sunlight (AM1.5G) offers 24.2 mA/cm² above the band gap of 1.65 eV, of which a film 500 nm thick on a mirror, with no reflection at its front, absorbs 23.8. With only the radiative loss of a perfect absorber with that gap, a film's efficiency would be 29.6%. That is as uncertain as the absorption near the edge.", "The shift exceeds the gap that it corrects, so the strength of the absorption near the edge is uncertain. Where that absorption is strong, the index is uncertain too, even at long wavelengths. In a magnet one shift for all transitions is crude, and those within an ion's own shell, which colour many such crystals, are missing. If p, d or f levels of Ir form a band edge, spin–orbit coupling mixes them, which can brighten a weak or forbidden transition, though not one that parity forbids.", "HSE06 can hold up moments and open a false gap in a compound of a 4d or 5d metal that is really a metal, as many ruthenates and molybdates are.", "The remaining notes are on the crystal's structure and ground state.", "The ground state's band edges weren't searched for again with spin–orbit coupling, so its gap with that may be too wide.", "Without a U, the gap in r²SCAN of a compound with moments on an open d shell can be several times too narrow.", "By the formula's charges, its Ir has four 5d electrons, and in an octahedron spin–orbit coupling usually leaves such an ion with no moment (J = 0). So the real crystal may well have no moments on Ir, and no order of them. In our tests K₂OsBr₆ and Ba₂YIrO₆ kept their moments even with the coupling, though both are really non-magnetic (Warzanowski et al., doi:10.1103/PhysRevB.108.125120, 2023; and Hammerath et al., arXiv:1707.06027, 2017)."]}, "run_times": {"this_property": ["HSE06 single point with band energies (36 atoms, 32 k-points, bands at 5 k-points, spin-polarised): 98 s on 32 vCPUs (AMD EPYC).", "r²SCAN single point with independent-particle optics (36 atoms, 100 k-points, 50-point k-mesh for the optics, 285 bands, k·p interpolation between the k-points, spin-polarised): 1.7 min on 16 vCPUs (AMD EPYC).", "r²SCAN single point with independent-particle optics (36 atoms, 100 k-points, 1 k-point for the optics, 81 empty bands, spin-polarised): 45 s on 16 vCPUs (AMD EPYC).", "Together these used 91 vCPU-minutes."]}}